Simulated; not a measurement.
{"formula": "MnAuGa", "space_group": "P-6m2", "property": "altermagnetism and spin splitting", "method": {"name": "r²SCAN", "program": "dft", "known_error": "Its classing of a given order agreed with a second analysis for all 137 antiferromagnets in our tests, so it is as sure as the calculated order and structure."}, "notes": ["In the calculated order, spins are opposed in half of the Mn–Mn pairs at 2.99 Å. The real crystal's pattern can be another.", "The values leave out spin–orbit coupling.", "The remaining notes are on the crystal's structure and ground state.", "r²SCAN can give a metal moments that are too large, or that the real one lacks, and can choose the wrong order.", "r²SCAN's large moments on Mn made several metals' volumes over 5% too large in our tests."], "structure": {"cell": {"a": 4.372, "c": 2.993}, "sites": [["Mn", "1a", 0, 0, 0], ["Au", "1d", "1/3", "2/3", 0.5], ["Ga", "1f", "2/3", "1/3", 0.5]], "relaxed_in": "r²SCAN", "starting_structure": "a calculated one from the Alexandria database"}, "values": {"is_altermagnet": false, "largest_spin_moment_within_a_sphere_μB": 4.19}, "ground_state": {"method": "r²SCAN", "program": "dft", "energy_above_hull_meV_per_atom": 41, "magnetic_order": "antiferromagnetic"}, "notes_on_the_results": {"notes": ["It isn't an altermagnet, since a translation takes one spin's atoms to the other's, which makes the two spins' bands the same at every k-point. None of the orders that were searched is one."]}}